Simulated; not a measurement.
{"material": "bilayer PtSeS", "family": "van der Waals bilayers", "design": {"layer": "PtSeS"}, "joint": "bilayer PtSeS", "method": "Two layers in vacuum, at 0 K, with their atoms and lattice relaxed in r²SCAN+rVV10 (PAW, 500 eV, and 700 eV for the lattice). They are also pressed up to 1.2 Å closer and relaxed again, and the lower minimum is kept. Stiffnesses are those between the layers' centres of mass, with each plane of atoms free to move as a whole, and that for shear is the mean of two directions. The parted layers keep the joint's lattice. Where a crystal has two unlike gaps that alternate, only one is calculated. Band gaps are found on a k-mesh, where any spin–orbit shift is r²SCAN's, and any shift to HSE06 is interpolated from a mesh that may be coarser. Energies and forces have no spin–orbit coupling or dipole correction. No other stacking, magnetic order or charge-density wave is sought.", "check_against_measurements": {"summary": "Against the shear modes of few-layer graphene, hBN and 18 stacks of chalcogenides, measured by Raman scattering or pump and probe, the mean shear stiffness was 38% off in a change between two of them, and it met the check's bar only without Bi₂Te₃ (Zhao et al., 2014), which had been set aside beforehand. It was too low in every case, and by 26 to 62% in the tellurides, among them MnBi₂Te₄ (Bartram et al., 2022), the only magnet or ternary, and one crystal's softer direction was threefold off (Froehlicher et al., 2017). Against breathing modes the normal stiffness was too low in 17 of 20 crystals, and most of its error is from Bi₂Te₃ and MnBi₂Te₄, whose measurements others contradict. The gap was 0.15 Å wider on average than 26 bulk crystals' (Crystallography Open Database), or 0.08 Å without the four whose outermost atoms are pnictogens. The work of separation missed its bar, and at 0.19 J/m² off in a change did no better than predicting none.", "properties": {"shear stiffness": {"bar": "met", "least_change_taken_as_resolved": "40%"}, "normal stiffness": {"bar": "missed, with an error in a change of 76% on all 20 crystals, against a bar of 28%, and 104% for predicting no change", "least_change_taken_as_resolved": "80%"}, "gap between the layers": {"bar": "missed, with an error in a change of 0.33 Å, against a bar of 0.15, and 0.64 for predicting no change", "least_change_taken_as_resolved": "0.35 Å"}}, "failed": {"work of separation": "an error in a change of 0.19 J/m², against a bar of 0.10 and 0.19 for predicting no change"}}, "start": "The layers began as they lie in a library's structure of the crystal, which a learned potential had relaxed. The library doesn't list that structure as measured. Their gap began at 2.88 Å. Once relaxed, they were pressed 1.2 Å closer and relaxed again, which led to the same energy, within 0.002 J/m².", "spins": "The calculation has no spin polarisation.", "k_mesh": [17, 17], "values": {"normal_stiffness_GPa_per_nm": 41.3, "breathing_mode_per_cm": 22.8, "breathing_mode_share_of_rigid_motion": 1.0, "shear_stiffness_GPa_per_nm": 38.2, "shear_modes_per_cm": [21.9, 21.9], "gap_between_outermost_nuclei_angstrom": 2.761, "nearest_atoms": "S–Se", "nearest_distance_angstrom": 3.46, "work_of_separation_J_per_m2": 0.34, "rigid_pull_angstrom_and_J_per_m2": [[-0.358, 0.0383], [-0.178, 0.0082], [0.002, 0.0], [0.182, 0.0065], [0.362, 0.0226], [0.542, 0.0446], [0.722, 0.0696], [0.902, 0.0955], [1.082, 0.1209]], "one_layer_as_it_lies_in_the_joint": {"method": "HSE06 plus r²SCAN's spin–orbit shift", "band_gap_eV": 2.17}, "bilayer": {"method": "HSE06 plus r²SCAN's spin–orbit shift", "band_gap_eV": 1.29}}, "structure_before_relaxing": {"lattice_angstrom": [[3.6825, 0.0, 0.0], [-1.8412, 3.1891, 0.0], [0.0, 0.0, 22.68]], "symbols": ["Pt", "S", "Se", "Pt", "S", "Se"], "positions_angstrom": [[0.0, 2.126, 8.692], [1.841, 1.063, 9.898], [0.0, 0.0, 7.355], [0.0, 2.126, 14.119], [1.841, 1.063, 15.325], [0.0, 0.0, 12.782]], "layer": [0, 0, 0, 1, 1, 1]}, "structure": {"lattice_angstrom": [[3.618, 0.0, 0.0], [-1.809, 3.1333, 0.0], [0.0, 0.0, 22.68]], "symbols": ["Pt", "S", "Se", "Pt", "S", "Se"], "positions_angstrom": [[0.0, 2.089, 8.752], [1.809, 1.044, 9.96], [0.0, 0.0, 7.402], [0.0, 2.089, 14.052], [1.809, 1.044, 15.276], [0.0, 0.0, 12.721]], "layer": [0, 0, 0, 1, 1, 1]}, "run_times": ["r²SCAN+rVV10 relaxation of the lattice in the DFT code, 2 runs (6 atoms): 199 to 267 s each on 4 vCPUs (Intel Xeon).", "r²SCAN+rVV10 relaxation, 3 runs (3 to 6 atoms): 22 to 48 s each on 4 vCPUs (Intel Xeon).", "r²SCAN+rVV10 single points, 6 runs (6 atoms): 90 to 831 s each on 4 vCPUs (Intel Xeon).", "r²SCAN+rVV10 band edges, 4 runs (3 to 6 atoms): 5 to 11 s each on 16 vCPUs (AMD EPYC, Intel Xeon).", "r²SCAN spin–orbit band edges, 2 runs (3 to 6 atoms): 10 to 25 s each on 16 vCPUs (AMD EPYC).", "HSE06 band edges, 2 runs (3 to 6 atoms): 17 to 18 s each on 16 vCPUs (AMD EPYC)."]}